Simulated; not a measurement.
{"formula": "MnGa2Br8", "space_group": "C2/m", "property": "relaxed structure and formation energy", "method": {"name": "r²SCAN+U+rVV10 (U = 1.7 eV on Mn)", "program": "dft", "known_error": "On oxides and halides with a U in our tests, it missed measured formation enthalpies by 0.03 eV per atom and volumes by 2% on average. Its competing phases and elements may have used any of our builds. Put on one zero, their energies agreed within 0.13 meV per atom in nine of ten, but about one magnetic run in fifty ended in another state."}, "notes": ["A learned potential took the relaxation's first steps, and DFT finished it. No distortion of lower symmetry was looked for, except any that an order of spins or orbitals brings, so the crystal may be unstable against one.", "The hull is built from a list of measured and predicted phases of these elements, in the same method. Most of those were relaxed by a learned potential and then loosely by DFT, which in a few left the potential's cell as it was.", "The energies of the metals with a U, and of O₂, F₂ and Cl₂, each have a shift that is fitted to measured formation enthalpies.", "A label such as Br1 counts that element's sites, in the structure's order.", "The formation energy is relative to Mn's fitted energy, α-Ga and solid Br₂.", "Our list of phases has no other structure of this formula, so none was compared.", "Its gap is called direct or indirect in the zone of the magnetic cell, which is twice as large as the crystal's primitive cell and folds its bands.", "In our tests on five chlorides and bromides, the gap in r²SCAN with a U was up to 1.5 eV too narrow.", "r²SCAN+U+rVV10 can choose the wrong magnetic order, or give one to a crystal that really has none."], "values": {"formation_energy_eV_per_atom": -1.01, "energy_above_hull_meV_per_atom": 0, "band_gap_eV": 3.22, "gap_is_direct": true, "least_direct_gap_eV": 3.22, "density_g_per_cm3": 4.09, "volume_Å3_per_atom": 30.73, "magnetic_order": "antiferromagnetic", "kind_of_order_is_decided_in_this_method": true, "net_moment_μB_per_formula_unit": 0.0, "dimensions_of_bonding": 1, "is_polar": false, "nearest_neighbours_Å": {"Ga–Br": 2.28, "Mn–Br": 2.68}, "neighbours": {"Mn": "6 Br (4 at 2.68 and 2 at 2.75 Å) [MnBr₆ octahedron, angles 86 to 94°]", "Ga": "4 Br (1 at 2.28, 1 at 2.35 and 2 at 2.38 Å) [GaBr₄ tetrahedron, angles 100 to 113°]", "Br1": "1 Ga at 2.35 Å and 1 Mn at 2.75 Å (Ga–Br–Mn 123°)", "Br2": "1 Ga at 2.28 Å", "Br3": "1 Ga at 2.38 Å and 1 Mn at 2.68 Å (Ga–Br–Mn 86°)"}, "shortest_distances_of_other_pairs_Å": {"Mn–Ga": 3.45}, "lowest_mixture_of_other_formulas": [{"formula": "GaBr3", "space_group": "P2_1/c", "share_of_atoms": 0.727, "formation_energy_eV_per_atom": -0.912, "structure_is_from": "the Materials Project"}, {"formula": "MnBr2", "space_group": "P-3m1", "share_of_atoms": 0.273, "formation_energy_eV_per_atom": -1.259, "structure_is_from": "the Materials Project"}], "energy_above_that_mixture_meV_per_atom": -4}, "structure": {"cell": {"a": 13.346, "b": 8.036, "c": 6.313, "beta": 92.99}, "sites": [["Mn", "2a", 0, 0, 0], ["Ga", "4i", 0.1782, 0, 0.6227], ["Br", "4i", 0.1747, 0, 0.2501], ["Br", "4i", 0.3428, 0, 0.7417], ["Br", "8j", 0.086, 0.2266, 0.7558]], "relaxed_in": "r²SCAN+U+rVV10 (U = 1.7 eV on Mn)", "before_relaxation": {"source": "a calculated one, made by putting other elements into a structure from the Materials Project or the Crystallography Open Database and relaxing it with the learned potential PET-OMat", "space_group": "C2/m", "cell": {"a": 13.922, "b": 9.565, "c": 6.417, "beta": 90.67}, "sites": [["Mn", "2a", 0, 0, 0], ["Ga", "4i", 0.1756, 0, 0.6166], ["Br", "4i", 0.1688, 0, 0.2467], ["Br", "4i", 0.3343, 0, 0.723], ["Br", "8j", 0.0857, 0.1915, 0.7616]]}}, "notes_on_the_results": {"notes": ["The lowest orders that were compared lie within 1 meV per magnetic atom of each other, so in this method the crystal would order only below about 10 K, if at all, unless other pairs of spins couple more strongly.", "Through its 6 Br, Mn shares edges with 2 Ga, and corners with 2 Ga. Through its 4 Br, Ga shares an edge with 1 Mn, and a corner with 1 Mn.", "The strongest bonds, judged by their lengths, form chains, and the shortest contact between those is Br–Br at 3.88 Å.", "Occupations of the d shells' natural orbitals, out of 1 for each spin, with U = 1.7 eV on Mn: Mn, majority 1.00 × 5 and minority 0.11, 0.09, 0.02 × 3."]}, "run_times": {"relaxation_and_ground_state": ["r²SCAN+U+rVV10 single point, 6 runs (11 atoms, spin-polarised): from 15 s (24 k-points) to 24 s (36 k-points, light settings) on 4 vCPUs (Intel Xeon), summing to 2.0 min.", "r²SCAN+U+rVV10 single point, 11 runs (spin-polarised, light settings): from 7 s (22 atoms, 15 k-points) to 29 s (22 atoms, 30 k-points) on 16 vCPUs, summing to 2.0 min.", "r²SCAN+U+rVV10 relaxation, 5 runs (spin-polarised): from 7 s (11 atoms, 30 k-points, 2 steps) to 31 s (22 atoms, 72 k-points, 2 steps) on 16 vCPUs (Intel Xeon), summing to 98 s.", "r²SCAN+U+rVV10 single point with band energies, 2 runs (22 atoms, 72 k-points, spin-polarised): 32 s (bands at 5 k-points) and 58 s (bands at 58 k-points) on 16 vCPUs (Intel Xeon).", "Together these used 90 vCPU-minutes."]}}